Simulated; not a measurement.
{"formula": "Sr3TeO6", "space_group": "P-1", "property": "orbital make-up of the electronic states", "method": {"name": "r²SCAN, with Löwdin's projections of the states", "program": "our DFT code", "known_error": "In our tests on 61 crystals, our DFT code and VASP agreed within 0.05 eV on a centre and 1 point on a share nine times in ten, but another choice of orbitals often changes a share by 10 to 60% of itself, and typically moves a centre by 0.1 eV, or by 0.3 for an early metal's d and 0.7 for a metal's p."}, "notes": ["Our DFT code projects the states on free atoms' orbitals, made orthogonal by Löwdin's method, and our own script averages over energy, so counts and shares are approximate.", "A shell's centre is the mean energy of the middle 80% of its filled states, over all its element's atoms, and its marks are the means around their 10% and 90% points. Its count includes its share of the bonds, so a formally empty shell has one too.", "What a shell has below the lowest energy that is counted, as in the 2s bands of N, O and F, is left out, so its count can be short.", "Energies are from the valence-band top, and states are counted down to −12 eV, or −17 for Te 5s. A shell may have gaps between its marks, so its centre is a mean and needn't be a level. Weight in a distant band can pull a mark far out, and the centre too.", "The shares of the highest filled and the lowest empty state are means over any states that are degenerate with them. Those within 0.3 eV can differ, since a flatter band nearby can outweigh that state.", "The empty d shell of Sr is projected on for the shares, and not for the counts.", "The d shell of Sr is wide enough to take in part of the neighbours' states, so its weight in the filled states can be too high.", "These states are calculated without spin–orbit coupling, which would split Te 5p.", "The remaining notes are on the crystal's structure and ground state.", "The gap in r²SCAN is typically 20 to 30% too narrow, by our tests."], "caution": "Some of these results are doubtful; see the notes after them.", "values": {"filled_shells": {"Te 5s": {"electrons_per_atom": 0.7, "centre_eV": -8.51, "lower_mark_eV": -10.3, "upper_mark_eV": -8.3}, "Te 5p": {"electrons_per_atom": 1.2, "centre_eV": -4.61, "lower_mark_eV": -4.9, "upper_mark_eV": -4.2}, "O 2p": {"electrons_per_atom": 5.2, "centre_eV": -1.71, "lower_mark_eV": -4.4, "upper_mark_eV": -0.4}}, "shares_within_0.3_eV_of_the_valence_band_top_percent": {"O 2p": 95, "Sr 4d": 3, "the rest": 2}, "shares_within_0.3_eV_of_the_conduction_band_bottom_percent": {"O 2p": 32, "Te 5s": 21, "Sr 4d": 2, "the rest": 46}, "shares_of_the_highest_filled_state_percent": {"O 2p": 97, "Sr 4d": 2, "the rest": 1}, "shares_of_the_lowest_empty_state_percent": {"O 2p": 27, "Te 5s": 18, "Sr 4d": 1, "the rest": 54}}, "structure": {"cell": {"a": 11.736, "b": 11.768, "c": 11.78, "alpha": 119.79, "beta": 119.68, "gamma": 90.3}, "sites": [["Sr", "2i", 0.0797, 0.3708, 0.2419], ["Sr", "2i", 0.1146, 0.3697, 0.7267], ["Sr", "2i", 0.1293, 0.9242, 0.2856], ["Sr", "2i", 0.138, 0.8669, 0.7239], ["Sr", "2i", 0.2144, 0.2685, 0.9973], ["Sr", "2i", 0.2746, 0.7337, 0.4662], ["Sr", "2i", 0.2763, 0.7787, 0.0563], ["Sr", "2i", 0.2774, 0.2802, 0.4982], ["Sr", "2i", 0.352, 0.1179, 0.7404], ["Sr", "2i", 0.3616, 0.1278, 0.2047], ["Sr", "2i", 0.3759, 0.6495, 0.7668], ["Sr", "2i", 0.3835, 0.609, 0.2235], ["Te", "1a", 0, 0, 0], ["Te", "1b", 0, 0, 0.5], ["Te", "1c", 0, 0.5, 0], ["Te", "1d", 0.5, 0, 0], ["Te", "1e", 0.5, 0.5, 0], ["Te", "1f", 0.5, 0, 0.5], ["Te", "1g", 0, 0.5, 0.5], ["Te", "1h", 0.5, 0.5, 0.5], ["O", "2i", 0.0075, 0.6795, 0.1504], ["O", "2i", 0.0816, 0.3575, 0.4569], ["O", "2i", 0.0904, 0.8693, 0.0233], ["O", "2i", 0.1026, 0.0408, 0.9301], ["O", "2i", 0.1103, 0.6082, 0.4826], ["O", "2i", 0.1125, 0.1304, 0.5087], ["O", "2i", 0.1138, 0.5762, 0.9628], ["O", "2i", 0.1153, 0.1014, 0.725], ["O", "2i", 0.1259, 0.8912, 0.4971], ["O", "2i", 0.1391, 0.6008, 0.7291], ["O", "2i", 0.1482, 0.1467, 0.2162], ["O", "2i", 0.1655, 0.5056, 0.1722], ["O", "2i", 0.3276, 0.4888, 0.4823], ["O", "2i", 0.3353, 0.8318, 0.3369], ["O", "2i", 0.3392, 0.3964, 0.958], ["O", "2i", 0.3561, 0.8995, 0.9817], ["O", "2i", 0.3789, 0.108, 0.5235], ["O", "2i", 0.3931, 0.8769, 0.7666], ["O", "2i", 0.3951, 0.4424, 0.7816], ["O", "2i", 0.3998, 0.129, 0.9891], ["O", "2i", 0.4078, 0.3796, 0.2699], ["O", "2i", 0.443, 0.6615, 0.0608], ["O", "2i", 0.4803, 0.0087, 0.332], ["O", "2i", 0.4982, 0.6653, 0.4975]], "relaxed_in": "r²SCAN", "starting_structure": "a measured one from the Crystallography Open Database"}, "ground_state": {"method": "r²SCAN", "program": "our DFT code", "energy_above_hull_meV_per_atom": 0, "magnetic_order": "none"}, "notes_on_the_results": {"notes": ["The rest of the states lies in shells that aren't named, such as most elements' outer s, or in no orbital, as between the atoms. At the conduction-band bottom it is so large that the named shells are a poor description. Most metals' empty p shells aren't projected on, so their neighbours' counts and shares take in part of that weight."]}, "run_times": {"this_property": ["Our DFT code, r²SCAN single point with density of states, 2 runs (80 atoms, 3×3×3 k-mesh, 252-point k-mesh for the density of states): 11 to 16 min each on 16 vCPUs (AMD EPYC).", "Of these, the runs added for the analysis of the shells (methods run: r²SCAN) used 2.9 vCPU-hours.", "Of these, the runs added for the analysis of the band edges (methods run: r²SCAN) used 4.3 vCPU-hours.", "A calculation may also rest on runs that weren't added for it."]}}